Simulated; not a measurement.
{"formula": "Cs2LaMg3F12", "space_group": "R-3m", "property": "relaxed structure and formation energy", "method": {"name": "r²SCAN", "program": "dft", "known_error": "On oxides and halides in our tests, it missed measured formation enthalpies by 0.07 eV per atom and volumes by 1% on average. Its competing phases and elements may have used any of our builds. Put on one zero, their energies agreed within 0.13 meV per atom in nine of ten, but about one magnetic run in fifty ended in another state."}, "notes": ["A learned potential took the relaxation's first steps, and DFT finished it. No distortion of lower symmetry was looked for, except any that an order of spins or orbitals brings, so the crystal may be unstable against one.", "The hull is built from a list of measured and predicted phases of these elements, in the same method. Most of those were relaxed by a learned potential and then loosely by DFT, which in a few left the potential's cell as it was.", "The states at the Fermi level are averaged over about 0.1 eV.", "A label such as F1 counts that element's sites, in the structure's order.", "The formation energy is relative to bcc Cs, double hcp La, hcp Mg and F₂ molecules.", "Our list of phases has no other structure of this formula, so none was compared.", "r²SCAN can give a metal moments that are too large, or that the real one lacks, and can choose the wrong order."], "caution": "Some of these results are doubtful; see the notes after them.", "values": {"formation_energy_eV_per_atom": -3.534, "energy_above_hull_meV_per_atom": 62, "cohesive_energy_eV_per_atom": 4.7, "band_gap_eV": 0.0, "states_at_fermi_level_per_eV_per_atom": 0.5, "unenhanced_sommerfeld_coefficient_mJ_per_K2_per_mol_of_atoms": 1.19, "density_g_per_cm3": 4.07, "volume_Å3_per_atom": 16.01, "magnetic_order": "ferromagnetic", "kind_of_order_is_decided_in_this_method": false, "net_moment_μB_per_formula_unit": 1.0, "dimensions_of_bonding": 3, "is_polar": false, "nearest_neighbours_Å": {"Mg–F": 1.97, "La–F": 2.38, "Cs–F": 2.94}, "neighbours": {"Cs": "9 F (3 at 2.94, 3 at 3.21 and 3 at 3.45 Å) [6 more F at 3.77 Å]", "La": "6 F at 2.38 Å [6 more F at 3.15 Å]", "Mg": "6 F (4 at 1.97 and 2 at 1.98 Å) [MgF₆ octahedron, angles 84 to 96°]", "F1": "2 Mg at 1.97 Å (147° apart) and 2 Cs at 3.21 and 3.45 Å", "F2": "1 Mg at 1.98 Å, 1 La at 2.38 Å and 1 Cs at 2.94 Å"}, "shortest_distances_of_other_pairs_Å": {"La–Mg": 3.64, "Cs–Cs": 3.74, "Mg–Mg": 3.77}, "lowest_mixture_of_other_formulas": [{"formula": "Cs7Mg6F19", "space_group": "C2/m", "share_of_atoms": 0.381, "formation_energy_eV_per_atom": -3.472, "structure_is_by_analogy": true}, {"formula": "MgF2", "space_group": "P4_2/mnm", "share_of_atoms": 0.286, "formation_energy_eV_per_atom": -3.835, "structure_is_from": "the Materials Project"}, {"formula": "LaF3", "space_group": "P-3c1", "share_of_atoms": 0.222, "formation_energy_eV_per_atom": -4.508, "structure_is_from": "the Materials Project"}, {"formula": "CsF3", "space_group": "R-3m", "share_of_atoms": 0.111, "formation_energy_eV_per_atom": -1.58, "structure_is_from": "our own calculations"}], "energy_above_that_mixture_meV_per_atom": 62}, "structure": {"cell": {"a": 7.546, "c": 17.526}, "sites": [["Cs", "6c", 0, 0, 0.3933], ["La", "3a", 0, 0, 0], ["Mg", "9d", 0.5, 0, 0.5], ["F", "18h", 0.1228, 0.8772, 0.1548], ["F", "18h", 0.1677, 0.8323, 0.9464]], "relaxed_in": "r²SCAN", "before_relaxation": {"source": "a calculated one from the Alexandria database", "space_group": "R-3m", "cell": {"a": 7.66, "c": 18.091}, "sites": [["Cs", "6c", 0, 0, 0.3895], ["La", "3a", 0, 0, 0], ["Mg", "9d", 0.5, 0, 0.5], ["F", "18h", 0.1235, 0.8765, 0.1605], ["F", "18h", 0.162, 0.838, 0.9447]]}}, "notes_on_the_results": {"notes": ["Through its 6 F, La shares corners with 6 Mg. Through its 6 F, Mg shares corners with 2 La and 4 Mg (Mg–F–Mg 147°). That count leaves out Cs.", "The magnetic order is undecided, since a rougher run with opposed spins, which are slight within the atomic spheres, ended near or below parallel spins and wasn't followed up.", "Its Fermi level lies about 0.1 eV below a gap of about 6.8 eV, with 1 hole between them for every 18 atoms. The crystal's carriers and moments are those of holes in its anions' p bands. A functional without exact exchange spreads such holes too far, and so can a hybrid on the same symmetric structure. A real crystal would probably trap them, on single anions or in bonds between two, and not be a magnetic metal."]}, "run_times": {"relaxation_and_ground_state": ["The learned potential PET-MAD, first guess at the structure, which DFT may not use (18 atoms): 13 s on 4 vCPUs (Intel Xeon).", "r²SCAN single point, 7 runs (18 atoms): from 11 s (98 k-points, light settings) to 53 s (98 k-points, spin-polarised, light settings) on 4 vCPUs (Intel Xeon), summing to 3.5 min.", "r²SCAN single point, 5 runs: from 10 s (18 atoms, 7×7×7 k-mesh) to 33 s (18 atoms, 98 k-points, spin-polarised, light settings) on 16 vCPUs (Intel Xeon), summing to 91 s.", "r²SCAN relaxation (18 atoms, 5×5×5 k-mesh, spin-polarised, 6 steps): 26 s on 16 vCPUs (Intel Xeon).", "r²SCAN single point with band energies, 2 runs (18 atoms, 7×7×7 k-mesh, spin-polarised): 15 s (bands at 12 k-points) and 31 s (bands at 101 k-points) on 16 vCPUs (Intel Xeon).", "Together these used 58 vCPU-minutes."]}}